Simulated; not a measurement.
{"title": "GaCl₃(g) + H* → GaCl₂* + HCl(g), at a surface N atom on H-covered AlN(000-1)", "sort": "exchange with a surface group", "process": "epitaxy on AlN from the vapour, or its doping, pretreatment or contamination", "equation": "GaCl₃(g) + H* → GaCl₂* + HCl(g)", "surface": "H-covered AlN(000-1): the face that ends in N. Three top atoms in four bear H. The site is a surface N atom. In the equation, * marks a group on the surface.", "molecules": ["gallium trichloride"], "series": [{"series": "exchange with a surface group, as the reaction changes (crystal: AlN; face: (000-1); cover of the other sites: H; at a surface N atom, with one top atom in four uncovered)", "what_changes": "the reaction", "here": "GaCl₃(g) + H* → GaCl₂* + HCl(g)"}, {"series": "exchange with a surface group, as the crystal changes (reaction: GaCl₃(g) + H* → GaCl₂* + HCl(g); face: (000-1); cover of the other sites: H; at a surface N atom, with one top atom in four uncovered)", "what_changes": "the crystal", "here": "AlN"}, {"series": "exchange with a surface group, as the face changes (reaction: GaCl₃(g) + H* → GaCl₂* + HCl(g); crystal: AlN; cover of the other sites: H)", "what_changes": "the face", "here": "(000-1), at a surface N atom, with one top atom in four uncovered"}], "method": {"slab": "The slab has 8 atomic layers, and was built at the bulk's r²SCAN+rVV10 lattice constants. Its lowest two layers are held, as is the underside's ending of H on three dangling bonds in four and NH₃ on the fourth. The top's reconstruction and cover were chosen, and weren't tested against others. For this record DFT relaxed all but the 45 held atoms of the slab's 126 (Al₄₈N₅₁H₂₇), in a periodic cell of 10.75 by 10.75 Å at 120° (1.00 nm²) that is 25 Å high. Any DFT that went into making the slab beforehand, as for its lattice constants, was done in our DFT code, another plane-wave PAW code.", "dft": "Plane-wave PAW DFT in VASP 6.6.1, with a cutoff of 500 eV, a 2×2 mesh of k-points shifted from Γ by 0.5 and 0.5 of a step, Gaussian smearing of 0.02 eV and a dipole correction. Each gas is one molecule in a box, at the same cutoff. The PAW datasets are VASP's Al, Cl_h, Ga_d, H_GW and N_GW_new, whose projectors are applied in real space on slabs. Structures were converged on r²SCAN+rVV10's own forces, to 0.03 eV/Å unless a doubt says otherwise, by our optimiser, in which a learned potential only chooses the next point. Each energy is then a single point from a fresh start, with its total moment held at a whole number. Where a closed shell on a slab had orbitals that polarise easily, or a narrow gap, a start with opposed moments was tried too, and a triplet if that won, if the gap was narrow or, in r²SCAN+rVV10, if one atom had filled and empty levels close together. A molecule with a small gap was tried at other total moments. Other methods began from r²SCAN+rVV10's moments, and on a slab kept an open shell's total. The lowest state is given, and that search can miss a lower one. The values in HSE06-D3(BJ), rev-vdW-DF2 and RPBE are such single points on r²SCAN+rVV10's structures, and not those methods' own minima or saddles. RPBE has no dispersion term, so can put a state that dispersion binds, as it does a large adsorbed molecule, far too high. Short launches in RPBE start each run, seed its spins, and print the charges of r²SCAN+rVV10's orbitals, which they then hold still. Their energies and forces, of which VASP can warn, aren't used.", "search": "Paths were searched with the potential PET-MAD (PET-MAD-S 1.6, learned from r²SCAN without spin), with D3(BJ) added. From 1 choice of reacting atoms it relaxed 240 poses with the bonds half made, tried to climb from 5 of them to saddles, and drove the bonds from 78 other starts, and found 0 paths. A path, or another reaction altogether, may exist.", "zero_point_terms": "They are harmonic, from the vibrations of 9 atoms at and around the reacting bonds, with all the others held. Each is for r²SCAN+rVV10's own states, and needn't suit a method whose value is between others. DFT's are from central differences of 0.03 Å, which soften the turning of an X–H, so that a free H₂'s or HF's reads up to about 200i cm⁻¹. "}, "known_errors": ["This sort of step hasn't been checked against measurements. Where 17 of our saddles' energies from the gas were set against experiments, mostly for small molecules on silicon and metals, r²SCAN+rVV10 was off by 0.38 eV on average (70% of their mean size), and too low in 16. On the same structures the error was 0.30 eV (55%) in rev-vdW-DF2, 0.28 eV (51%) in RPBE. These checks, and any counts of repeated searches, are from calculations in our DFT code, another code. On our DFT code's structures for 81 cases, VASP's barriers and energies differed from that code's by a mean 0.016 eV in r²SCAN+rVV10 (1.4% of their mean size), by 0.009 eV or less in HSE06-D3(BJ) and RPBE (under 1%), and by 0.031 eV in rev-vdW-DF2 (3%). In the 38 quickest of 64 cases that were repeated whole, r²SCAN+rVV10's values differed by a median 0.013 eV (1%). But three of those searches ended with another path or site, and had values up to fourfold, or 1.5 eV, apart.", "In 94 random steps of this kind, a second search with two to four times the tries found a path more than 0.1 eV lower, or one with no barrier, in 6, where barriers averaged 1.0 eV. Six slower ones hadn't ended, and neither search can find a mechanism that wasn't among its routes.", "In our DFT code, a finer k-mesh moved barriers and reaction energies by under 0.01 eV on average (under 1%), and by 0.17 eV at most.", "Energies are electronic ones, extrapolated to no smearing, with no zero-point, thermal or entropy terms and no spin–orbit coupling. They hold for this slab and coverage, and the slab's size wasn't varied for this case."], "reacting_bonds": {"where_the_product's_search_began": "the molecule's Cl atom bonds to the surface group's H atom, and the rest of the molecule stays on the surface", "bonds_to_form": ["Cl128–H125"], "bonds_to_break": ["N5–H125"], "pairs_that_the_search_drew_together": ["Ga127–N5"], "bonds_free_to_break_or_stay": ["Ga127–Cl128"]}, "outcome": "No path for this step was found, so the barrier is unknown. One search ended thus: “The search with the potential found no path.” The product is the lowest that a separate search with the potential found, relaxed by DFT.", "values": [{"quantity": "barrier", "definition": "No path was found.", "eV": null}, {"quantity": "reaction energy", "definition": "The energy of the products apart less that of the reactants apart. It's negative where the step releases energy.", "eV": {"r²SCAN+rVV10": -0.29, "HSE06-D3(BJ)": -0.52, "rev-vdW-DF2": -0.26, "RPBE": 0.39}, "agreement": "The slab's 3 methods with dispersion agree on the sign, and span 0.26 eV, or 90% of r²SCAN+rVV10's value. RPBE, without dispersion, has the opposite sign to r²SCAN+rVV10.", "zero_point_term_to_add_eV": {"r²SCAN+rVV10": -0.13}}], "notes": ["HSE06-D3(BJ)'s exact exchange is on VASP's coarser grid (PRECFOCK = Fast). "], "states": {"about": "All of these are r²SCAN+rVV10's, unless a key names another method. An atom's number is its place in the cell, and a bonded neighbour is any atom within about 1.3 times the sum of the covalent radii, which at a saddle can be a mere contact. Stiff vibrations are the harmonic ones above 1300 cm⁻¹, of the atoms around the reacting bonds alone. A slab's gap and edges are those of the whole thin slab at its k-points, surface states and underside included, so they aren't the material's own. Those points omit Γ, so they can overstate even the slab's gap, and serve only to compare states. Where a molecule has no bound empty level, its LUMO is a state of its box. The dipole is the whole cell's, and is positive where its positive end is on top. Bader's charges are from VASP's smooth valence density, in basins that critic2 found, and in tests lay up to 0.23 e from those of our DFT code (about 6% of Si's, and 10% of H's). ", "in_order": [{"state": "the surface before the step", "is": "a minimum", "lengths_Å": {"N5–H125": 1.02}, "stiff_vibrations_per_cm": [3413], "bonded_neighbours_Å": {"N5": "H125 1.02, Al18 1.89, Al19 1.91, Al15 1.91", "H125": "N5 1.02"}, "bader_charges_e": {"N5": -2.04, "H125": 0.41}, "gap_eV": {"r²SCAN+rVV10": 3.59, "HSE06-D3(BJ)": 4.05}, "band_edges_from_the_vacuum_eV": {"r²SCAN+rVV10": {"highest_filled": -4.29, "lowest_empty": -0.7}, "HSE06-D3(BJ)": {"highest_filled": -4.8, "lowest_empty": -0.75}}, "dipole_e_Å": 1.01}, {"state": "the arriving gas", "is": "a molecule of GaCl₃", "lengths_Å": {"Ga127–Cl128": 2.1}, "bonded_neighbours_Å": {"Ga127": "Cl129 2.10, Cl130 2.10, Cl128 2.10", "Cl128": "Ga127 2.10"}, "bader_charges_e": {"Ga127": 1.57, "Cl128": -0.53}, "homo_lumo_gap_eV": {"r²SCAN+rVV10": 5.63, "HSE06-D3(BJ)": 6.59}}, {"state": "the surface after the step", "is": "a minimum", "lengths_Å": {"Ga127–N5": 2.02}, "bonded_neighbours_Å": {"N5": "Al19 1.88, Al18 1.89, Al15 1.94, Ga127 2.02", "Ga127": "N5 2.02, N10 2.04, Cl130 2.19, Cl129 2.20"}, "bader_charges_e": {"N5": -2.18, "Ga127": 1.58}, "gap_eV": {"r²SCAN+rVV10": 3.87, "HSE06-D3(BJ)": 4.59}, "band_edges_from_the_vacuum_eV": {"r²SCAN+rVV10": {"highest_filled": -5.75, "lowest_empty": -1.89}, "HSE06-D3(BJ)": {"highest_filled": -6.28, "lowest_empty": -1.69}}, "dipole_e_Å": 0.13, "other_bonds_since_the_reactants": "N10–Ga127 formed"}, {"state": "the leaving gas", "is": "a molecule of HCl", "lengths_Å": {"Cl128–H125": 1.28}, "stiff_vibrations_per_cm": [2972], "bonded_neighbours_Å": {"H125": "Cl128 1.28", "Cl128": "H125 1.28"}, "bader_charges_e": {"H125": 0.29, "Cl128": -0.29}, "homo_lumo_gap_eV": {"r²SCAN+rVV10": 7.8, "HSE06-D3(BJ)": 8.31}}]}, "structures": {"about": "Positions in Å of the reacting groups and the atoms that hold them, with the vacuum along +z. The slab is periodic in its plane, so two bonded atoms may be printed a cell apart. The minima and saddles are r²SCAN+rVV10's.", "the surface before the step": "N5 1.79 3.10 16.33; N10 1.79 6.21 16.31; Al15 0.93 1.49 15.76; Al18 3.58 3.10 15.73; Al19 0.93 4.71 15.76; H125 1.81 3.10 17.35", "the surface after the step": "N5 1.80 3.25 16.42; N10 1.80 6.07 16.41; Al15 0.96 1.58 15.88; Al18 3.56 3.11 15.75; Al19 0.86 4.64 15.58; Ga127 1.89 4.65 17.87; Cl129 0.15 4.70 19.24; Cl130 3.56 4.73 19.28"}, "run_times": ["relaxations with the learned potential PET-MAD and D3(BJ) (126 atoms): 33 s on 8 vCPUs (AMD EPYC).", "search for the step's paths with the learned potential PET-MAD and D3(BJ), 2 runs (130 atoms): 2,987 to 8,018 s each on 16 vCPUs (AMD EPYC, Intel Xeon).", "search for the lowest product with the learned potential PET-MAD and D3(BJ) (130 atoms): 235 s on 16 vCPUs (AMD EPYC).", "r²SCAN+rVV10 relaxation in VASP, with the learned potential PET-MAD choosing the steps, 2 runs (126 to 128 atoms): 519 to 621 s each on 32 vCPUs (AMD EPYC, Intel Xeon).", "r²SCAN+rVV10 single point in VASP, after a rough start in RPBE, 2 runs (126 to 128 atoms): 446 to 596 s each on 32 vCPUs (AMD EPYC).", "r²SCAN+rVV10 relaxation of a molecule in VASP, with the learned potential PET-MAD choosing the steps, 2 runs (2 to 4 atoms): 69 to 259 s each on 8 vCPUs (AMD EPYC).", "r²SCAN+rVV10 single point of a molecule in VASP, after a rough start in RPBE, 2 runs (2 to 4 atoms): 116 to 207 s each on 8 vCPUs (AMD EPYC).", "rev-vdW-DF2 single point of a molecule in VASP, after a rough start in RPBE, 2 runs (2 to 4 atoms): 26 to 100 s each on 8 vCPUs (AMD EPYC).", "RPBE single point of a molecule in VASP, after a rough start in RPBE, 2 runs (2 to 4 atoms): 16 to 39 s each on 8 vCPUs (AMD EPYC).", "HSE06-D3(BJ) single point of a molecule in VASP, after a rough start in RPBE, 2 runs (2 to 4 atoms): 21 to 54 s each on 8 vCPUs (AMD EPYC).", "rev-vdW-DF2 single point in VASP, after a rough start in RPBE, 2 runs (126 to 128 atoms): 338 to 445 s each on 16 vCPUs (AMD EPYC).", "RPBE single point in VASP, after a rough start in RPBE, 2 runs (126 to 128 atoms): 274 to 343 s each on 16 vCPUs (AMD EPYC).", "HSE06-D3(BJ) single point in VASP, after a rough start in RPBE, 2 runs (126 to 128 atoms): 1,293 to 2,250 s each on 32 vCPUs (AMD EPYC, Intel Xeon).", "r²SCAN+rVV10 force constants by finite differences in VASP, 2 runs (126 to 128 atoms): 5,024 to 6,782 s each on 32 vCPUs (AMD EPYC).", "r²SCAN+rVV10 force constants by finite differences in VASP, 2 runs (2 to 4 atoms): 206 to 1,477 s each on 8 vCPUs (AMD EPYC)."]}